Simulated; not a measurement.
{"formula": "BaB6", "space_group": "Pm-3m", "property": "phonon spectrum", "method": {"name": "harmonic phonons by finite displacements in r²SCAN", "program": "Our DFT code for the forces and phonopy 4.13 for the interpolation, with our own scripts for the force constants and sums", "known_error": "In our tests on crystals that r²SCAN makes metals without moments, the entropy at 298 K was typically 2% from the measured one and at worst 13% too low (13 crystals), the highest optical frequency at Γ, without any longitudinal shift, typically 4% and at worst 14% (14), and the zone's boundary wasn't tested."}, "notes": ["The force constants are from frozen waves at 10 distinct wavevectors, on a superlattice that is at least 17 Å across.", "The electrons are smeared by 0.15 eV, which weakens any anomaly that comes from the Fermi surface.", "The sums over the modes are given whether or not the crystal survives to each temperature, and leave out anharmonicity, thermal expansion and the electrons' part.", "The k-points can move a metal's low modes far: in our tests a denser mesh raised one by half in one metal, and made a large imaginary one real in another.", "An instability that the Fermi surface causes between the calculated wavevectors could be missed, as could a weak one to a uniform strain.", "The Debye temperature is that of a Debye spectrum with the same mean frequency, and can lie far from the usual one, which rests on the sound waves.", "The dispersion's lines are in the reciprocal axes of the conventional cell, and run from Γ up to the wave that doubles the primitive cell. A point with * is interpolated, which is least sure for the lowest branches, and can make a real mode imaginary."], "caution": "Some of these results are doubtful; see the notes after them.", "values": {"has_imaginary_modes": false, "highest_frequency_cm-1": 1118, "optical_frequencies_at_gamma_cm-1": [190, 190, 190, 460, 460, 460, 634, 634, 634, 769, 769, 769, 853, 853, 853, 996, 996, 1118], "frequencies_at_zone_boundary_cm-1": {"X": [107, 107, 147, 262, 262, 413, 474, 474, 516, 524, 524, 633, 738, 759, 759, 809, 909, 909, 991, 1026, 1094], "M": [112, 121, 121, 294, 342, 457, 457, 473, 473, 564, 609, 609, 736, 736, 738, 746, 857, 952, 1042, 1042, 1055], "R": [122, 122, 122, 290, 290, 290, 588, 588, 588, 621, 621, 621, 716, 716, 716, 744, 744, 934, 1060, 1060, 1060]}, "dispersion_cm-1": {"(ζ, 0, 0)": {"ζ = 0": [0, 0, 0, 190, 190, 190, 460, 460, 460, 634, 634, 634, 769, 769, 769, 853, 853, 853, 996, 996, 1118], "ζ = 1/8*": [48, 48, 83, 194, 194, 234, 459, 459, 471, 624, 624, 634, 763, 767, 767, 849, 861, 861, 996, 999, 1117], "ζ = 1/4": [85, 85, 126, 213, 213, 322, 458, 458, 494, 594, 594, 634, 750, 763, 763, 836, 881, 881, 994, 1008, 1111], "ζ = 3/8*": [102, 102, 143, 245, 245, 389, 464, 464, 510, 552, 552, 633, 740, 760, 760, 818, 901, 901, 992, 1020, 1101], "ζ = 1/2": [107, 107, 147, 262, 262, 413, 474, 474, 516, 524, 524, 633, 738, 759, 759, 809, 909, 909, 991, 1026, 1094]}, "(ζ, ζ, 0)": {"ζ = 0": [0, 0, 0, 190, 190, 190, 460, 460, 460, 634, 634, 634, 769, 769, 769, 853, 853, 853, 996, 996, 1118], "ζ = 1/8*": [65, 78, 98, 199, 230, 245, 458, 461, 477, 616, 617, 631, 761, 761, 765, 850, 861, 869, 997, 1001, 1115], "ζ = 1/4": [100, 104, 131, 239, 306, 354, 448, 456, 519, 572, 591, 616, 746, 748, 756, 824, 871, 904, 1003, 1014, 1102], "ζ = 3/8*": [110, 115, 127, 302, 321, 434, 441, 463, 512, 573, 586, 596, 738, 739, 746, 776, 866, 938, 1022, 1033, 1077], "ζ = 1/2": [112, 121, 121, 294, 342, 457, 457, 473, 473, 564, 609, 609, 736, 736, 738, 746, 857, 952, 1042, 1042, 1055]}, "(ζ, ζ, ζ)": {"ζ = 0": [0, 0, 0, 190, 190, 190, 460, 460, 460, 634, 634, 634, 769, 769, 769, 853, 853, 853, 996, 996, 1118], "ζ = 1/8*": [85, 85, 107, 234, 234, 256, 453, 475, 475, 610, 610, 629, 759, 759, 759, 856, 856, 873, 1000, 1000, 1113], "ζ = 1/4": [110, 110, 127, 317, 317, 391, 415, 500, 500, 580, 580, 620, 742, 742, 742, 836, 836, 911, 1019, 1019, 1091], "ζ = 3/8*": [119, 119, 122, 319, 319, 338, 523, 545, 545, 602, 602, 619, 726, 726, 727, 782, 782, 935, 1047, 1047, 1067], "ζ = 1/2": [122, 122, 122, 290, 290, 290, 588, 588, 588, 621, 621, 621, 716, 716, 716, 744, 744, 934, 1060, 1060, 1060]}}, "density_of_states": {"bin_width_cm-1": 100, "percent_of_modes": [2, 13, 4, 9, 10, 14, 6, 17, 8, 5, 12, 1]}, "mean_frequency_cm-1": 594, "mean_frequency_by_element_cm-1": {"Ba": 118, "B": 674}, "debye_temperature_of_the_mean_frequency_K": 1140, "widest_gap_cm-1": 82, "branch_groups": [{"branches": 3, "range_cm-1": [0, 147], "kinetic_energy_percent": {"Ba": 98}}, {"branches": 9, "range_cm-1": [190, 634], "kinetic_energy_percent": {"B": 99}}, {"branches": 6, "range_cm-1": [716, 952], "kinetic_energy_percent": {"B": 100}}, {"branches": 3, "range_cm-1": [991, 1118], "kinetic_energy_percent": {"B": 100}}], "zero_point_energy_meV_per_atom": 110.5, "vibrational_free_energy_meV_per_atom": {"50 K": 110, "100 K": 110, "200 K": 105, "298 K": 96, "600 K": 41, "1000 K": -80}, "vibrational_entropy_J_per_K_mol_atoms": {"50 K": 0.6, "100 K": 2.5, "200 K": 6.7, "298 K": 11.2, "600 K": 23.3, "1000 K": 34.6}, "isochoric_heat_capacity_J_per_K_mol_atoms": {"50 K": 1.6, "100 K": 3.9, "200 K": 8.9, "298 K": 13.5, "600 K": 20.6, "1000 K": 23.2}, "isochoric_specific_heat_at_298_K_J_per_g_K": 0.468, "mean_on_site_force_constant_N_per_m": {"Ba": 120, "B": 326}, "rms_displacement_along_one_axis_at_298_K_Å": {"Ba": 0.065, "B": 0.062}, "rms_displacement_along_one_axis_at_0_K_Å": {"Ba": 0.033, "B": 0.052}}, "measured": ["Measured: Debye temperature 824 K.", "Measured: standard entropy 24.52 cal/(mol K) (298 K)."], "structure": {"cell": {"a": 4.268}, "sites": [["Ba", "1a", 0, 0, 0], ["B", "6f", 0.2058, 0.5, 0.5]], "relaxed_in": "r²SCAN", "starting_structure": "a measured one from the Crystallography Open Database"}, "ground_state": {"method": "r²SCAN", "program": "our DFT code", "energy_above_hull_meV_per_atom": 0, "magnetic_order": "none"}, "repeats": [{"of": "harmonic phonons", "report": ["VASP repeated the harmonic phonons with r²SCAN, on our DFT code's structure, at all its wavevectors.", "Stability of the harmonic phonons in r²SCAN: no mode is imaginary at the wavevectors that were calculated, and the interpolation finds none between them, though it can miss a weak instability to a uniform strain.", "At Γ the optical modes are at 190 (×3), 457 (×3), 633 (×3), 767 (×3), 851 (×3), 992 (×2) and 1116 cm⁻¹. No mode elsewhere is higher.", "On the zone's boundary, where a wave doubles the cell, the lowest mode at each point is 107 cm⁻¹ at X, 112 cm⁻¹ at M and 122 cm⁻¹ at R. The softest has 100% of its kinetic energy on Ba, and moves the atoms mostly across the wavevector. Ba moves furthest.", "Branches, with each element's share of their kinetic energy: 3 from 0 to 147 cm⁻¹ (98% Ba); 9 from 190 to 633 cm⁻¹ (99% B); 6 from 713 to 950 cm⁻¹ (100% B); 3 from 987 to 1116 cm⁻¹ (100% B). The widest gap between them spans 80 cm⁻¹. The lowest gap runs from 147 to 190 cm⁻¹, and the frequency of its upper edge is 1.29 times that of its lower edge.", "The mean frequency is 593 cm⁻¹. By element it is 118 for Ba and 672 for B. At 298 K the root-mean-square displacement along one axis is 0.065 Å for Ba and 0.062 Å for B.", "The zero-point energy is 110.2 meV per atom, and the vibrational free energy, with it, is 96 meV per atom at 298 K, 41 at 600 K and −81 at 1000 K. At 298 K the entropy is 11.2 and the heat capacity at constant volume 13.6 J/(K·mol of atoms), which is 54% of 3R. These leave out anharmonicity, thermal expansion and the electrons' part.", "For this check both codes moved the atoms by about 0.025 Å, and not the first run's 0.003, so our test by energy that the electrons kept their state is looser. VASP's energy at rest isn't tested, since the codes' energies can't be compared.", "VASP repeated the forces on our DFT code's structure."], "run_times": {"this_calculation": ["Our DFT code, r²SCAN single point, 29 runs: from 9 s (7 atoms, 1,024 k-points) to 42 s (28 atoms, 256 k-points) on 16 vCPUs (AMD EPYC), summing to 11 min.", "phonopy, phonon spectrum and thermal properties from given force constants (7 atoms): 1 s on 4 vCPUs (AMD EPYC)."]}}], "notes_on_the_results": {"notes": ["The zone's boundary is listed only where a wave doubles the cell. The softest mode there has 100% of its kinetic energy on Ba, and moves the atoms mostly across the wavevector. Ba moves furthest.", "It's calculated as a metal, without LO–TO splitting, so if the real crystal has a gap, the top of each band of modes may be too low.", "The remaining notes are on the crystal's structure and ground state.", "The ground state's bands, in r²SCAN, touch or overlap only slightly, and that functional can close a real gap."]}, "run_times": {"this_property": ["Our DFT code, r²SCAN single point (7 atoms, 1,024 k-points): 9 s on 4 vCPUs (AMD EPYC).", "Our DFT code, r²SCAN single point, 29 runs: from 10 s (7 atoms, 1,024 k-points) to 34 s (28 atoms, 256 k-points) on 16 vCPUs (AMD EPYC), summing to 11 min.", "phonopy, phonon spectrum and thermal properties from given force constants (7 atoms): 2 s on 4 vCPUs (AMD EPYC).", "phonopy, phonon density of states from given force constants (7 atoms): 3 s on 4 vCPUs (AMD EPYC).", "phonopy, phonon dispersion from given force constants (7 atoms): 2 s on 4 vCPUs (AMD EPYC).", "Together these used 2.9 vCPU-hours."]}}